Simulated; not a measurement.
{"material": "HfO2 with Sc on 6.25% of the cation sites and Ta on 6.25% of the cation sites, stress-free", "series": ["Fluorite oxides with 2 Sc on cation sites and 2 Ta on cation sites, in a cell of 32 formula units, stress-free: the host changes", "HfO2 with 2 X on cation sites and 2 Ta on cation sites, in a cell of 32 formula units, stress-free: the element X changes", "HfO2 with 2 Sc on cation sites and 2 X on cation sites, in a cell of 32 formula units, stress-free: the element X changes", "HfO2 with n Sc on cation sites and n Ta on cation sites, in a cell of 32 formula units, stress-free: the number n changes"], "method": "Plane-wave PAW DFT in our DFT code, with static nuclei, in a neutral periodic cell of 32 formula units, Hf28Sc2Ta2O64. Structures were searched with the learned potential PET-MAD, which also proposed the steps, and relaxed on r²SCAN+rVV10's forces at the k-point (¼, ¼, ¼). Values in r²SCAN, PBEsol and LDA are each relaxed again in that functional, on its own lattice, and HSE06's are single points on the r²SCAN+rVV10 structures. Energies, gaps and charges are taken on four k-points that include Γ, after a search for lower electronic states, which also tries spin in the main method, and in the others if the gap is narrow. A gap is between the last filled and the first empty level there, a defect's included. The smooth cutoff is centred at 570 eV, or 510 eV in HSE06. The cell's edges are free and its angles held, but for the monoclinic phase's own. The polar phase's long axis is a, its polar and spacer layers alternate along b, and its polar axis is c. Space groups are those of the pure oxides. Each phase was tested for a plateau by relaxing its atoms further, towards 0.001 eV/Å, and then its cell if they moved, and any fall of over 0.5 meV per formula unit was kept. The cations are in one fixed quasi-random arrangement. Coordinations are Hoppe's effective ones, with their weighted bond lengths. The search for the tetragonal phase leans against forms in which Hf and Zr lose their eighth bond, and of two searches for a sevenfold phase, one that keeps it whole is preferred to one that half collapses. Two cells' levels are lined up by the mean electrostatic potential at their O atoms. There is no vibrational, surface or interface energy.", "known_errors": ["The checks against measurements give mean differences, for r²SCAN+rVV10 unless another method is named. Our marks were set beforehand. A value's is in brackets, and changes between compositions or stresses have to be within 50% of their size, with 80% going the right way.", "The polar phase's lattice constants, against measured ones of HfO2 with Ce, Y or Zr and of ZrO2: 0.6% off on 16 values (mark 1%). This met our marks.", "The HSE06 gap, against a film of Hf0.5Zr0.5O2: 6% too high on 1 value (mark 10%). This met our marks.", "The tetragonal phase's energy over the monoclinic's at 0 K, against the heats of that change in hot HfO2 and ZrO2: 28% too high on 2 values (mark 30%); the change is 98% off. This missed our marks.", "Whether the dopants with which one lab found a high remanent polarisation (Y, La, Sr, Ba, Nd, Sm and Er) favour polar over monoclinic HfO2, at 6.25%, more than those with a low one (Al, Ga, In, Mg, Co and Ni): 42 of 42 pairs go the right way. This met our marks. The order within either group wasn't tested.", "Which way HfO2's phases move with more Y, Sr, Ba, Mg or Ce, against experiment: 5 of 6 go the right way. This met our marks. The wrong one is Mg's.", "Other dopants weren't checked, nor the effects of vacancies or strain.", "VASP's r²SCAN+rVV10 differs by 6% on 23 energies (of 36 meV per formula unit on average).", "In undoped crystals, on 33 energies (of 47 meV per formula unit on average), the differences from the RPA are 6% for r²SCAN+rVV10, 33% for r²SCAN, 13% for PBEsol, 35% for LDA and 50% for HSE06.", "A doped cell's stress-free phases are searched twice, the second time harder. So a lower form may remain.", "Another quasi-random arrangement of the dopants changed 84 energies between phases by 24% on average, and 28 meV per formula unit at most."], "energy_over_the_polar_phase_meV_per_formula_unit": {"monoclinic (P2₁/c)": {"r²SCAN+rVV10": -44.8, "r²SCAN": -61.9, "PBEsol": -61.4, "LDA": -50.5, "HSE06": -69.7, "methods_agree_on_the_sign": "yes"}, "antipolar orthorhombic (Pbca)": {"r²SCAN+rVV10": -18.2, "r²SCAN": -14.2, "PBEsol": -15.2, "LDA": -17.3, "HSE06": -11.5, "methods_agree_on_the_sign": "yes"}, "tetragonal (P4₂/nmc)": {"r²SCAN+rVV10": 76.5, "r²SCAN": 74.6, "PBEsol": 71.0, "LDA": 67.6, "HSE06": 71.3, "methods_agree_on_the_sign": "yes"}, "non-polar orthorhombic (Pbcn)": {"r²SCAN+rVV10": 53.8, "r²SCAN": 8.8, "PBEsol": 51.4, "LDA": 111.9, "HSE06": -16.4, "methods_agree_on_the_sign": "no"}}, "lowest_of_these": {"r²SCAN+rVV10": "monoclinic", "r²SCAN": "monoclinic", "PBEsol": "monoclinic", "LDA": "monoclinic", "HSE06": "monoclinic"}, "r²SCAN+rVV10_over_the_polar_phase_in_two_other_quasi_random_arrangements_searched_once_meV_per_formula_unit": [{"monoclinic": -48.0, "antipolar": -19.3, "tetragonal": 62.1, "Pbcn": 48.8}, {"monoclinic": -44.9, "antipolar": -19.4, "tetragonal": 74.7, "Pbcn": 51.1}], "changes": {"from": "HfO2, stress-free", "the monoclinic (P2₁/c) phase's energy over the polar phase's, in meV per formula unit": {"r²SCAN+rVV10": -0.6, "r²SCAN": -0.2, "PBEsol": -0.6, "LDA": -0.9, "HSE06": -0.4, "methods_agree_on_the_sign": "too close to tell"}, "the antipolar orthorhombic (Pbca) phase's energy over the polar phase's, in meV per formula unit": {"r²SCAN+rVV10": 1.6, "r²SCAN": 1.8, "PBEsol": 1.5, "LDA": 1.3, "HSE06": 1.9, "methods_agree_on_the_sign": "too close to tell"}, "the tetragonal (P4₂/nmc) phase's energy over the polar phase's, in meV per formula unit": {"r²SCAN+rVV10": -4.8, "r²SCAN": -8.1, "PBEsol": -4.3, "LDA": -0.7, "HSE06": -5.9, "methods_agree_on_the_sign": "too close to tell"}, "the non-polar orthorhombic (Pbcn) phase's energy over the polar phase's, in meV per formula unit": {"r²SCAN+rVV10": -12.1, "r²SCAN": -11.6, "PBEsol": -11.2, "LDA": -11.1, "HSE06": -12.3, "methods_agree_on_the_sign": "yes"}, "the polar phase's gap, in eV": {"r²SCAN+rVV10": -0.73, "r²SCAN": -0.72, "PBEsol": -0.63, "LDA": -0.64, "HSE06": -0.74, "methods_agree_on_the_sign": "yes"}, "the polar phase's last filled and first empty levels, in eV": {"HSE06": [0.05, -0.69]}}, "phases": {"polar orthorhombic (Pca2₁)": {"search": "PET-MAD relaxed 51 starts, of which 51 kept this phase, and r²SCAN+rVV10 refined 2.", "r²SCAN+rVV10": {"a_b_c_A": [5.223, 5.006, 5.035], "volume_per_cation_site_A3": 32.91, "by_element": {"Sc": {"coordination": 6.6, "bond_A": 2.153, "bader_charge_e": 2.13}, "Hf": {"coordination": 6.8, "bond_A": 2.129, "bader_charge_e": 2.73}, "Ta": {"coordination": 6.7, "bond_A": 2.045, "bader_charge_e": 3.04}, "O": {"coordination": 3.4, "bond_A": 2.123, "bader_charge_e": -1.36}}, "mean_anion_shifts_from_fluorite_A": {"tetragonal_along_a": 0.352, "polar_along_c": 0.286, "antipolar_along_c": 0.286}, "rms_shift_from_the_pure_phase_A": 0.05}, "r²SCAN": {"a_b_c_A": [5.239, 5.018, 5.051]}, "PBEsol": {"a_b_c_A": [5.22, 5.005, 5.033]}, "LDA": {"a_b_c_A": [5.173, 4.965, 4.988]}, "gap_eV": {"r²SCAN+rVV10": 4.25, "r²SCAN": 4.26, "PBEsol": 3.75, "LDA": 3.73, "HSE06": 5.4}}, "monoclinic (P2₁/c)": {"search": "PET-MAD relaxed 51 starts, of which 51 kept this phase, and r²SCAN+rVV10 refined 2.", "r²SCAN+rVV10": {"a_b_c_A": [5.25, 5.079, 5.172], "angles_deg": [90.0, 90.0, 99.3], "volume_per_cation_site_A3": 34.03, "by_element": {"Sc": {"coordination": 6.5, "bond_A": 2.143, "bader_charge_e": 2.12}, "Hf": {"coordination": 6.7, "bond_A": 2.124, "bader_charge_e": 2.72}, "Ta": {"coordination": 6.6, "bond_A": 2.043, "bader_charge_e": 3.04}, "O": {"coordination": 3.4, "bond_A": 2.12, "bader_charge_e": -1.35}}}, "r²SCAN": {"a_b_c_A": [5.285, 5.102, 5.17], "angles_deg": [90.0, 90.0, 99.5]}, "PBEsol": {"a_b_c_A": [5.261, 5.086, 5.164], "angles_deg": [90.0, 90.0, 99.6]}, "LDA": {"a_b_c_A": [5.204, 5.037, 5.131], "angles_deg": [90.0, 90.0, 99.6]}, "gap_eV": {"r²SCAN+rVV10": 4.13, "r²SCAN": 4.11, "PBEsol": 3.59, "LDA": 3.59, "HSE06": 5.24}, "last_filled_and_first_empty_levels'_shifts_from_the_polar_phase_eV": {"HSE06": [0.04, -0.12]}}, "antipolar orthorhombic (Pbca)": {"search": "PET-MAD relaxed 51 starts, of which 51 kept this phase, and r²SCAN+rVV10 refined 2.", "r²SCAN+rVV10": {"a_b_c_A": [5.209, 4.979, 5.039], "volume_per_cation_site_A3": 32.67, "by_element": {"Sc": {"coordination": 6.8, "bond_A": 2.161, "bader_charge_e": 2.14}, "Hf": {"coordination": 6.8, "bond_A": 2.132, "bader_charge_e": 2.73}, "Ta": {"coordination": 6.8, "bond_A": 2.051, "bader_charge_e": 3.05}, "O": {"coordination": 3.4, "bond_A": 2.125, "bader_charge_e": -1.36}}}, "r²SCAN": {"a_b_c_A": [5.219, 4.994, 5.053]}, "PBEsol": {"a_b_c_A": [5.207, 4.979, 5.037]}, "LDA": {"a_b_c_A": [5.166, 4.936, 4.992]}, "gap_eV": {"r²SCAN+rVV10": 4.25, "r²SCAN": 4.23, "PBEsol": 3.73, "LDA": 3.74, "HSE06": 5.4}, "last_filled_and_first_empty_levels'_shifts_from_the_polar_phase_eV": {"HSE06": [-0.13, -0.12]}}, "tetragonal (P4₂/nmc)": {"search": "PET-MAD relaxed 51 starts, of which 51 kept this phase, and r²SCAN+rVV10 refined 4.", "r²SCAN+rVV10": {"a_b_c_A": [5.176, 5.045, 5.042], "volume_per_cation_site_A3": 32.92, "by_element": {"Sc": {"coordination": 6.0, "bond_A": 2.138, "bader_charge_e": 2.13}, "Hf": {"coordination": 6.5, "bond_A": 2.131, "bader_charge_e": 2.74}, "Ta": {"coordination": 5.8, "bond_A": 2.006, "bader_charge_e": 3.03}, "O": {"coordination": 3.2, "bond_A": 2.122, "bader_charge_e": -1.36}}, "rms_shift_from_the_pure_phase_A": 0.15, "share_of_Hf_and_Zr_with_eight_bonds_of_those_that_vacancies_allow": 1}, "r²SCAN": {"a_b_c_A": [5.2, 5.064, 5.062]}, "PBEsol": {"a_b_c_A": [5.167, 5.045, 5.042]}, "LDA": {"a_b_c_A": [5.103, 5.003, 4.999]}, "gap_eV": {"r²SCAN+rVV10": 4.41, "r²SCAN": 4.39, "PBEsol": 3.91, "LDA": 3.87, "HSE06": 5.58}, "last_filled_and_first_empty_levels'_shifts_from_the_polar_phase_eV": {"HSE06": [-0.14, 0.03]}}, "non-polar orthorhombic (Pbcn)": {"search": "PET-MAD relaxed 51 starts, of which 51 kept this phase, and r²SCAN+rVV10 refined 2.", "r²SCAN+rVV10": {"a_b_c_A": [5.71, 4.885, 5.196], "volume_per_cation_site_A3": 36.23, "by_element": {"Sc": {"coordination": 5.9, "bond_A": 2.105, "bader_charge_e": 2.15}, "Hf": {"coordination": 5.8, "bond_A": 2.079, "bader_charge_e": 2.74}, "Ta": {"coordination": 5.7, "bond_A": 1.987, "bader_charge_e": 3.05}, "O": {"coordination": 2.9, "bond_A": 2.073, "bader_charge_e": -1.36}}}, "r²SCAN": {"a_b_c_A": [5.734, 4.89, 5.213]}, "PBEsol": {"a_b_c_A": [5.712, 4.889, 5.192]}, "LDA": {"a_b_c_A": [5.643, 4.864, 5.141]}, "gap_eV": {"r²SCAN+rVV10": 4.76, "r²SCAN": 4.74, "PBEsol": 4.24, "LDA": 4.27, "HSE06": 5.9}, "last_filled_and_first_empty_levels'_shifts_from_the_polar_phase_eV": {"HSE06": [-0.37, 0.14]}}}, "r²SCAN+rVV10_structure_of_the_polar_phase": {"cell_A": [[10.445, 0.0, 0.0], [0.0, 10.011, 0.0], [0.0, 0.0, 10.07]], "fractional_positions": {"Sc": "0.0165 0.0085 0.0017; 0.5190 0.5042 0.5018", "Hf": "0.0174 0.0091 0.4992; 0.9835 0.2394 0.2487; 0.9850 0.2390 0.7505; 0.0151 0.5094 0.0003; 0.0146 0.5084 0.5001; 0.9831 0.7439 0.2516; 0.9819 0.7431 0.7520; 0.2327 0.0094 0.2473; 0.2323 0.0093 0.7514; 0.2636 0.2393 0.9972; 0.2682 0.2414 0.4986; 0.2331 0.5079 0.7505; 0.2669 0.7444 0.9975; 0.2657 0.7405 0.5002; 0.5157 0.0095 0.0013; 0.5154 0.0083 0.4981; 0.4852 0.2434 0.2534; 0.4841 0.2411 0.7497; 0.5167 0.5080 0.9991; 0.4848 0.7395 0.2508; 0.7344 0.0102 0.2490; 0.7364 0.0094 0.7530; 0.7676 0.2410 0.0007; 0.7666 0.2417 0.5010; 0.7325 0.5099 0.2514; 0.7326 0.5079 0.7489; 0.7685 0.7441 0.0003; 0.7641 0.7403 0.4995", "Ta": "0.2331 0.5102 0.2492; 0.4836 0.7382 0.7460", "O": "0.1331 0.1499 0.1264; 0.1188 0.1454 0.3748; 0.1330 0.1447 0.6239; 0.1215 0.1484 0.8730; 0.0689 0.4163 0.1875; 0.1870 0.4136 0.4239; 0.0669 0.4101 0.6800; 0.1851 0.4135 0.9328; 0.1397 0.6418 0.1285; 0.1170 0.6430 0.3735; 0.1339 0.6438 0.6249; 0.1164 0.6456 0.8767; 0.0683 0.9097 0.1848; 0.1858 0.9099 0.4312; 0.0685 0.9087 0.6789; 0.1863 0.9107 0.9296; 0.3821 0.1121 0.1256; 0.3680 0.1017 0.3750; 0.3828 0.1029 0.6253; 0.3683 0.1032 0.8757; 0.3121 0.3493 0.1864; 0.4342 0.3357 0.4322; 0.3159 0.3396 0.6806; 0.4324 0.3395 0.9318; 0.3796 0.6003 0.1262; 0.3581 0.6045 0.3697; 0.3871 0.6095 0.6268; 0.3693 0.6078 0.8719; 0.3202 0.8422 0.1750; 0.4345 0.8362 0.4322; 0.3202 0.8353 0.6863; 0.4386 0.8363 0.9234; 0.6325 0.1461 0.1254; 0.6173 0.1449 0.3751; 0.6329 0.1395 0.6258; 0.6159 0.1459 0.8762; 0.5653 0.4110 0.1799; 0.6864 0.4090 0.4293; 0.5682 0.4090 0.6850; 0.6848 0.4138 0.9328; 0.6314 0.6456 0.1227; 0.6182 0.6467 0.3744; 0.6290 0.6504 0.6289; 0.6124 0.6495 0.8712; 0.5650 0.9115 0.1829; 0.6841 0.9122 0.4339; 0.5618 0.9019 0.6860; 0.6844 0.9139 0.9349; 0.8808 0.1056 0.1255; 0.8682 0.1051 0.3749; 0.8842 0.1030 0.6250; 0.8652 0.1091 0.8729; 0.8189 0.3422 0.1808; 0.9368 0.3371 0.4331; 0.8167 0.3387 0.6817; 0.9365 0.3397 0.9328; 0.8851 0.6074 0.1255; 0.8674 0.6038 0.3758; 0.8813 0.6046 0.6251; 0.8654 0.6037 0.8757; 0.8148 0.8386 0.1834; 0.9338 0.8380 0.4326; 0.8143 0.8393 0.6821; 0.9329 0.8389 0.9297"}}, "notes_on_the_results": {"doubts": ["Of the Hf and Zr that could have eight bonds in the tetragonal cell, fewer keep them in r²SCAN (64%) than in r²SCAN+rVV10 (100%). So that cell has distorted there, and part of the difference between the functionals is one of structure."]}, "run_times": ["one phase's search with PET-MAD, and its r²SCAN+rVV10 relaxations in our DFT code, 20 runs (96 atoms): 135 to 932 s each on 8 vCPUs (AMD EPYC).", "tighter r²SCAN+rVV10 relaxations of the phases in our DFT code, 15 runs (96 atoms): 58 to 159 s each on 8 vCPUs (AMD EPYC, Intel Xeon).", "r²SCAN+rVV10 single points in our DFT code, with a search for lower electronic states and Bader charges (96 atoms): 1,289 s on 16 vCPUs (AMD EPYC).", "the phases, bands and saddle relaxed again in r²SCAN, in our DFT code, with steps from PET-MAD (96 atoms): 2,662 s on 8 vCPUs (AMD EPYC).", "tighter r²SCAN relaxations of the phases in our DFT code (96 atoms): 1,383 s on 8 vCPUs (Intel Xeon).", "r²SCAN single points in our DFT code, with a search for lower electronic states (96 atoms): 516 s on 16 vCPUs (AMD EPYC).", "the phases, bands and saddle relaxed again in PBEsol, in our DFT code, with steps from PET-MAD (96 atoms): 1,480 s on 8 vCPUs (AMD EPYC).", "tighter PBEsol relaxations of the phases in our DFT code (96 atoms): 385 s on 8 vCPUs (AMD EPYC).", "PBEsol single points in our DFT code, with a search for lower electronic states (96 atoms): 139 s on 16 vCPUs (AMD EPYC).", "the phases, bands and saddle relaxed again in LDA, in our DFT code, with steps from PET-MAD (96 atoms): 1,688 s on 8 vCPUs (AMD EPYC).", "tighter LDA relaxations of the phases in our DFT code (96 atoms): 258 s on 8 vCPUs (Intel Xeon).", "LDA single points in our DFT code, with a search for lower electronic states (96 atoms): 158 s on 16 vCPUs (Intel Xeon).", "HSE06 single points in our DFT code, with a search for lower electronic states (96 atoms): 91 s on one H200.", "r²SCAN+rVV10 single points in our DFT code, with a search for lower electronic states, 2 runs (96 atoms): 138 to 150 s each on 16 vCPUs (AMD EPYC).", "HSE06 single points in our DFT code, with a search for lower electronic states (96 atoms): 93 s on one H100."]}